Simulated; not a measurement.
{"formula": "Co5Ni4", "space_group": "I4/mmm", "property": "surface energy and work function", "of": {"face": "(1 1 0)", "termination": "CoNi2, with 3 Co at 1.73 Å beneath it as cut"}, "method": {"name": "r²SCAN on a slab", "program": "dft", "known_error": "In our r²SCAN tests on four faces of Fe and Ni, work functions were 0.25 to 1.0 eV too low, and Fe's mean surface energy matched measurement; other magnets' are untested."}, "notes": ["The slab was started in the crystal's magnetic order, and no other was tried at the face.", "The surface stress is rough: in our test on one face of a metal, it went from 0.8 to 1.9 N/m with the mesh and the thickness.", "The moments are sizes, for each element's outermost atoms, however deep those lie. Each is within a sphere whose radius is about 0.4 of its atom's shortest bond, so a change in that bond at the face changes the value by that alone.", "The cut breaks 32.8 Ni–Ni (2.45 to 2.47 Å), 21.8 Co–Ni (2.46 Å) and 10.9 Co–Co (2.48 Å) bonds per nm², for the two new faces together.", "The slab is bare and stoichiometric. A learned potential (PET-OMat) chose its cut and starting positions, from which r²SCAN relaxed it. A reconstruction may have been missed, and no other thickness was tried.", "The remaining notes are on the crystal's structure and ground state.", "r²SCAN puts the magnetic metals Cr, Fe and Co too low in energy beside many of their compounds, so one that has been made can seem unstable, most of all where that element is among its competing phases.", "r²SCAN can give a metal moments that are too large, or that the real one lacks, and can choose the wrong order."], "values": {"surface_energy_J_per_m2": 2.47, "work_function_eV": 4.59, "tensile_surface_stress_averaged_over_directions_N_per_m": 1.8, "outer_atoms_move_out_from_slab_middle_A": {"Co": -0.02, "Ni": -0.04}, "moment_within_spheres_of_topmost_atoms_μB": {"Ni": 0.84, "Co": 2.09}, "their_moment_within_spheres_in_the_crystal_μB": {"Ni": 0.7, "Co": 1.97}}, "structure": {"cell": {"a": 7.368, "c": 3.514}, "sites": [["Co", "2a", 0, 0, 0], ["Co", "8h", 0.3341, 0.3341, 0], ["Ni", "8i", 0.3337, 0, 0]], "relaxed_in": "r²SCAN", "starting_structure": "a calculated one from the Alexandria database", "slab": {"atoms": 18, "thickness_A": 10.4, "surface_cell": {"a": 3.51, "b": 5.5, "gamma": 71.4}}}, "ground_state": {"method": "r²SCAN", "program": "dft", "energy_above_hull_meV_per_atom": 24, "magnetic_order": "ferromagnetic"}, "run_times": {"this_property": ["The learned potential PET-OMat, first guess at the structure, which DFT may not use (9 atoms): 10 s on 4 vCPUs (AMD EPYC).", "The learned potential PET-OMat, screening and relaxations of candidate slabs, 3 runs (at most 96 atoms): from 52 s (1 face) to 74 s (13 faces) on 16 vCPUs (Intel Xeon), summing to 3.1 min.", "r²SCAN relaxation in a fixed cell, 2 runs (spin-polarised, cell with vacuum): 47 s (27 atoms, 55 k-points, 5 steps) and 4.3 min (54 atoms, 25 k-points, 4 steps) on 16 vCPUs.", "r²SCAN relaxation in a fixed cell (18 atoms, 121 k-points, spin-polarised, cell with vacuum, 5 steps): 3.0 min on 4 vCPUs (Intel Xeon 6975P-C).", "r²SCAN single point, 5 runs (spin-polarised): from 53 s (18 atoms, 256 k-points, cell with vacuum) to 3.4 min (54 atoms, 64 k-points, cell with vacuum) on 16 vCPUs (AMD EPYC), summing to 9.5 min.", "r²SCAN single point (9 atoms, 2,112 k-points, spin-polarised): 2.7 min on 4 vCPUs (Intel Xeon 6975P-C).", "r²SCAN relaxation in a fixed cell (54 atoms, 30 k-points, spin-polarised, cell with vacuum, 4 steps): 4.1 min on 16 vCPUs (Intel Xeon).", "r²SCAN single point, 2 runs (spin-polarised): 4.2 min (18 atoms, 1,152 k-points) and 6.2 min (54 atoms, 64 k-points, cell with vacuum) on 16 vCPUs (Intel Xeon).", "Together these used 9.0 vCPU-hours.", "These runs were for 4 cuts of its faces together."]}}